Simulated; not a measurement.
{"formula": "Hf2RhGe", "space_group": "P2_1/m", "property": "relaxed structure and formation energy", "method": {"name": "r²SCAN", "program": "dft", "known_error": "On alloys and other crystals with few anions or none in our tests, it missed measured formation enthalpies by 0.05 eV per atom and volumes by 1.5% on average. Its competing phases and elements may have used any of our builds. Put on one zero, their energies agreed within 0.13 meV per atom in nine of ten, but about one magnetic run in fifty ended in another state."}, "notes": ["A learned potential took the relaxation's first steps, and DFT finished it. No distortion of lower symmetry was looked for, except any that an order of spins or orbitals brings, so the crystal may be unstable against one.", "The values with spin–orbit coupling rest on a further run, with no atom moved. All the others leave it out.", "The hull is built from a list of measured and predicted phases of these elements, in the same method. Most of those were relaxed by a learned potential and then loosely by DFT, which in a few left the potential's cell as it was.", "In our tests the cohesive energies of 22 transition metals missed by 0.4 eV per atom on average, and a compound carries its elements' errors in proportion.", "The states at the Fermi level are averaged over about 0.1 eV.", "A label such as Hf1 counts that element's sites, in the structure's order.", "The formation energy is relative to hcp Hf, fcc Rh and diamond Ge.", "Our list of phases has no other structure of this formula, so none was compared."], "values": {"formation_energy_eV_per_atom": -0.793, "energy_above_hull_meV_per_atom": 73, "cohesive_energy_eV_per_atom": 6.3, "band_gap_eV": 0.0, "states_at_fermi_level_per_eV_per_atom": 0.74, "unenhanced_sommerfeld_coefficient_mJ_per_K2_per_mol_of_atoms": 1.74, "density_g_per_cm3": 12.04, "volume_Å3_per_atom": 18.36, "magnetic_order": "none", "formation_energy_with_spin_orbit_eV_per_atom": -0.794, "band_gap_with_spin_orbit_eV": 0.0, "states_at_fermi_level_with_spin_orbit_per_eV_per_atom": 0.74, "dimensions_of_bonding": 3, "is_polar": false, "nearest_neighbours_Å": {"Rh–Ge": 2.63, "Hf–Rh": 2.71}, "neighbours": {"Hf1": "3 Rh (2 at 2.72 and 1 at 2.94 Å), 4 Ge (1 at 2.75, 2 at 2.82 and 1 at 2.92 Å) and 7 Hf at 3.40 to 3.67 Å", "Hf2": "4 Rh (2 at 2.71, 1 at 2.76 and 1 at 2.99 Å), 3 Ge (2 at 2.81 and 1 at 2.94 Å) and 7 Hf at 3.34 to 3.62 Å", "Rh": "2 Ge at 2.63 Å and 7 Hf at 2.71 to 2.99 Å", "Ge": "2 Rh at 2.63 Å and 7 Hf at 2.75 to 2.94 Å"}, "shortest_distances_of_other_pairs_Å": {"Rh–Rh": 3.99, "Ge–Ge": 3.99}, "lowest_mixture_of_other_formulas": [{"formula": "Hf3Ge2", "space_group": "P4/mbm", "share_of_atoms": 0.417, "formation_energy_eV_per_atom": -0.759, "structure_is_from": "the Materials Project"}, {"formula": "HfRh", "space_group": "Cmcm", "share_of_atoms": 0.333, "formation_energy_eV_per_atom": -0.946, "structure_is_by_analogy": true}, {"formula": "HfRhGe", "space_group": "Pnma", "share_of_atoms": 0.25, "formation_energy_eV_per_atom": -0.935, "structure_is_from": "the Materials Project"}], "energy_above_that_mixture_meV_per_atom": 73}, "structure": {"cell": {"a": 5.427, "b": 3.992, "c": 7.353, "beta": 112.74}, "sites": [["Hf", "2e", 0.1925, 0.25, 0.4134], ["Hf", "2e", 0.733, 0.25, 0.9357], ["Rh", "2e", 0.1362, 0.25, 0.7948], ["Ge", "2e", 0.6136, 0.25, 0.2938]], "relaxed_in": "r²SCAN", "before_relaxation": {"source": "a guess, made by putting other elements into a known structure and scaling its cell", "space_group": "P2_1/m", "cell": {"a": 5.39, "b": 4.019, "c": 7.396, "beta": 111.34}, "sites": [["Hf", "2e", 0.1858, 0.25, 0.4128], ["Hf", "2e", 0.737, 0.25, 0.9365], ["Rh", "2e", 0.1305, 0.25, 0.791], ["Ge", "2e", 0.6095, 0.25, 0.2927]]}}, "notes_on_the_results": {"notes": ["No lower state came from starting with parallel or opposed spins."]}, "run_times": {"relaxation_and_ground_state": ["The learned potential PET-MAD, first guess at the structure, which DFT may not use (8 atoms): 12 s on 4 vCPUs (Intel Xeon).", "r²SCAN single point, 10 runs (8 atoms): from 16 s (240 k-points, light settings) to 48 s (240 k-points, spin-polarised, light settings) on 4 vCPUs (AMD EPYC), summing to 4.8 min.", "r²SCAN single point, 3 runs: from 13 s (8 atoms, 630 k-points) to 25 s (16 atoms, 120 k-points, spin-polarised, light settings) on 16 vCPUs (AMD EPYC), summing to 60 s.", "r²SCAN relaxation, 2 runs (8 atoms): 18 s (270 k-points, 7 steps) and 22 s (630 k-points, 5 steps) on 16 vCPUs (AMD EPYC).", "r²SCAN single point with band energies (8 atoms, 300 k-points, bands at 420 k-points): 14 s on 16 vCPUs (AMD EPYC).", "r²SCAN single point with density of states (8 atoms, 120 k-points, 960-point k-mesh for the density of states): 13 s on 16 vCPUs (AMD EPYC).", "r²SCAN+SOC single point with density of states (8 atoms, 120 k-points, 960-point k-mesh for the density of states): 53 s on 16 vCPUs (AMD EPYC).", "Together these used 68 vCPU-minutes."]}}